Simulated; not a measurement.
{"material": "bilayer MnTe₂", "family": "van der Waals bilayers", "design": {"layer": "MnTe2"}, "joint": "bilayer MnTe₂", "method": "Two layers in vacuum, at 0 K, with their atoms and lattice relaxed in r²SCAN+rVV10 (PAW, 500 eV, and 700 eV for the lattice). They are also pressed up to 1.2 Å closer and relaxed again, and the lower minimum is kept. Stiffnesses are those between the layers' centres of mass, with each plane of atoms free to move as a whole, and that for shear is the mean of two directions. The parted layers keep the joint's lattice. Where a crystal has two unlike gaps that alternate, only one is calculated. Band gaps are found on a k-mesh, where any spin–orbit shift is r²SCAN's, and any shift to HSE06 is interpolated from a mesh that may be coarser. Energies and forces have no spin–orbit coupling or dipole correction. No other stacking, magnetic order or charge-density wave is sought.", "check_against_measurements": {"summary": "Against the shear modes of few-layer graphene, hBN and 18 stacks of chalcogenides, measured by Raman scattering or pump and probe, the mean shear stiffness was 38% off in a change between two of them, and it met the check's bar only without Bi₂Te₃ (Zhao et al., 2014), which had been set aside beforehand. It was too low in every case, and by 26 to 62% in the tellurides, among them MnBi₂Te₄ (Bartram et al., 2022), the only magnet or ternary, and one crystal's softer direction was threefold off (Froehlicher et al., 2017). Against breathing modes the normal stiffness was too low in 17 of 20 crystals, and most of its error is from Bi₂Te₃ and MnBi₂Te₄, whose measurements others contradict. The gap was 0.15 Å wider on average than 26 bulk crystals' (Crystallography Open Database), or 0.08 Å without the four whose outermost atoms are pnictogens. The work of separation missed its bar, and at 0.19 J/m² off in a change did no better than predicting none.", "properties": {"shear stiffness": {"bar": "met", "least_change_taken_as_resolved": "40%"}, "normal stiffness": {"bar": "missed, with an error in a change of 76% on all 20 crystals, against a bar of 28%, and 104% for predicting no change", "least_change_taken_as_resolved": "80%"}, "gap between the layers": {"bar": "missed, with an error in a change of 0.33 Å, against a bar of 0.15, and 0.64 for predicting no change", "least_change_taken_as_resolved": "0.35 Å"}}, "failed": {"work of separation": "an error in a change of 0.19 J/m², against a bar of 0.10 and 0.19 for predicting no change"}}, "start": "The layers began as they lie in a library's structure of the crystal, which a learned potential had relaxed. The library doesn't list that structure as measured. Their gap began at 3.48 Å. Once relaxed, they were pressed 1.2 Å closer and relaxed again, which led to the same energy, within 0.002 J/m².", "spins": "The spins began parallel. The cell's moment is 6.12 μB.", "k_mesh": [16, 16], "values": {"normal_stiffness_GPa_per_nm": 70.0, "breathing_mode_per_cm": 31.3, "breathing_mode_share_of_rigid_motion": 1.0, "shear_stiffness_GPa_per_nm": 22.6, "shear_modes_per_cm": [17.8, 17.8], "gap_between_outermost_nuclei_angstrom": 3.036, "nearest_atoms": "Te–Te", "nearest_distance_angstrom": 3.76, "work_of_separation_J_per_m2": 0.374, "rigid_pull_angstrom_and_J_per_m2": [[-0.3615, 0.0502], [-0.1815, 0.0131], [-0.0015, 0.0], [0.1785, 0.0097], [0.3585, 0.0304], [0.5385, 0.053], [0.7185, 0.0764], [0.8985, 0.1023], [1.0785, 0.1292]], "one_layer_as_it_lies_in_the_joint": {"method": "r²SCAN+rVV10 without spin–orbit coupling", "band_gap_eV": 0}, "bilayer": {"method": "r²SCAN+rVV10 without spin–orbit coupling", "band_gap_eV": 0}}, "structure_before_relaxing": {"lattice_angstrom": [[3.805, 0.0, 0.0], [-1.9025, 3.2952, 0.0], [0.0, 0.0, 25.92]], "symbols": ["Mn", "Te", "Te", "Mn", "Te", "Te"], "positions_angstrom": [[0.0, 0.0, 9.676], [0.0, 2.197, 8.13], [1.902, 1.098, 11.221], [0.0, 0.0, 16.244], [0.0, 2.197, 14.699], [1.902, 1.098, 17.79]], "layer": [0, 0, 0, 1, 1, 1]}, "structure": {"lattice_angstrom": [[3.8496, 0.0, 0.0], [-1.9248, 3.3338, 0.0], [0.0, 0.0, 25.92]], "symbols": ["Mn", "Te", "Te", "Mn", "Te", "Te"], "positions_angstrom": [[0.0, 0.0, 9.907], [0.0, 2.223, 8.356], [1.925, 1.111, 11.443], [0.0, 0.0, 16.014], [0.0, 2.223, 14.479], [1.925, 1.111, 17.565]], "layer": [0, 0, 0, 1, 1, 1]}, "run_times": ["r²SCAN+rVV10 relaxation of the lattice in the DFT code, 2 runs (6 atoms): 98 to 127 s each on 16 vCPUs (AMD EPYC, Intel Xeon).", "r²SCAN+rVV10 relaxation, 3 runs (3 to 6 atoms): 15 to 38 s each on 16 vCPUs (AMD EPYC).", "r²SCAN+rVV10 single points, 13 runs (6 atoms): 14 to 301 s each on 16 vCPUs (AMD EPYC, Intel Xeon).", "r²SCAN+rVV10 band edges, 2 runs (3 to 6 atoms): 13 to 18 s each on 16 vCPUs (AMD EPYC, Intel Xeon)."]}